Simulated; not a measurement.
{"formula": "LiZn2ReN4", "space_group": "Pmn2_1", "property": "electric field gradients and quadrupole couplings", "method": {"name": "r²SCAN", "program": "dft", "known_error": "In our tests on 74 crystals, 83 quadrupole couplings of various elements lay typically 10% from the measured ones, and within 25% four times in five, though small ones can be far off."}, "notes": ["The gradients are for atoms at rest. Vzz is the tensor's principal value of largest size. A coupling is the size of eQVzz/h, for the isotope's tabulated quadrupole moment Q (Stone, IAEA, INDC(NDS)-0833, 2021). A site's number counts its element's sites in the structure's order. The gradients are calculated with harder PAW data than usual, which can change the gradients at elements other than Re by about a tenth.", "Spin–orbit coupling is left out, which can move the gradients at and beside Re. In our tests it moved some heavy elements' by next to nothing, and Bi's in Bi₂Se₃ by over half.", "The remaining notes are on the crystal's structure and ground state.", "The gap in r²SCAN is typically 20 to 30% too narrow, by our tests."], "caution": "Some of these results are doubtful; see the notes after them.", "values": {"sites": {"Li": {"Vzz_1e21_V_per_m2": -0.052, "asymmetry": 0.68, "isotope": "7Li", "quadrupole_coupling_size_MHz": 0.05, "highest_NQR_line_MHz": 0.027}, "Zn": {"Vzz_1e21_V_per_m2": -0.76, "asymmetry": 0.93, "isotope": "67Zn", "quadrupole_coupling_size_MHz": 2.25, "highest_NQR_line_MHz": 0.601}, "Re": {"Vzz_1e21_V_per_m2": -8.7, "asymmetry": 0.4, "Vzz_axis": "at 74° to its shortest bond (to N)", "isotope": "187Re", "quadrupole_coupling_size_MHz": 408, "highest_NQR_line_MHz": 119}, "N1": {"Vzz_1e21_V_per_m2": -1.51, "asymmetry": 0.91, "isotope": "14N", "quadrupole_coupling_size_MHz": 0.749, "highest_NQR_line_MHz": 0.732}, "N2": {"Vzz_1e21_V_per_m2": -1.62, "asymmetry": 0.76, "isotope": "14N", "quadrupole_coupling_size_MHz": 0.802, "highest_NQR_line_MHz": 0.754}, "N3": {"Vzz_1e21_V_per_m2": -1.49, "asymmetry": 0.81, "isotope": "14N", "quadrupole_coupling_size_MHz": 0.734, "highest_NQR_line_MHz": 0.7}}}, "structure": {"cell": {"a": 6.571, "b": 5.559, "c": 5.28}, "sites": [["Li", "2a", 0, 0.1633, 0], ["Zn", "4b", 0.2468, 0.3295, 0.4922], ["Re", "2a", 0, 0.8252, 0.4927], ["N", "2a", 0, 0.1375, 0.5965], ["N", "2a", 0, 0.8102, 0.1503], ["N", "4b", 0.2258, 0.6739, 0.6105]], "relaxed_in": "r²SCAN", "starting_structure": "a calculated one from the Alexandria database"}, "ground_state": {"method": "r²SCAN", "program": "dft", "energy_above_hull_meV_per_atom": 0, "magnetic_order": "none"}, "notes_on_the_results": {"notes": ["By Löwdin's projections, Re's d orbitals hold 5.01 electrons, and dxy + dx²−y² − (dxz + dyz)/2 − dz² is −0.04, with z along the axis of Vzz. These counts move charge from anions to cations, so they compare only between sites with like neighbours, and to about 0.03 electron. A positive imbalance makes Vzz more positive, but uneven p orbitals, which aren't counted, often outweigh it.", "Where the asymmetry is near 1, Vzz's sign and axis say little."]}, "run_times": {"this_property": ["r²SCAN single point with electric field gradients (16 atoms, 200 k-points, 800 eV cutoff): 1.9 min on 4 vCPUs (Intel Xeon).", "r²SCAN single point (16 atoms, 200 k-points): 54 s on 4 vCPUs (Intel Xeon).", "Together these used 11 vCPU-minutes."]}}